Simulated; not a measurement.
{"material": "amorphous Al₆₀La₄₀ oxide", "family": "amorphous high-κ oxides", "design": {"base": "La", "second": "Al", "second_percent": 60, "third": null, "third_percent": 0, "fourth": null, "fourth_percent": 0, "nitrogen": 0}, "nominal_atomic_percent": {"Al": 24.0, "La": 16.0, "O": 60.0}, "method": "One cell of this glass, which learned potentials quenched from the melt and DFT then relaxed. One cell's values scatter about the glass's. Springs kept the hot anions from pairing. So fast a quench leaves more disorder than a real glass has, and the composition may really crystallise or unmix. VASP then calculated the cells in r²SCAN+rVV10 at one k-point, without spin. A cell counts as relaxed if no force is over 0.15 eV/Å. A learned potential proposes how the ions follow a strain or a field, and directions in which it slides are pinned. That can leave one cell's modulus a fifth too high. The moduli are Voigt's averages, an upper bound. Neighbours are counted within 1.32 times the cation's usual distance to its three nearest anions, and their means are over the cations. The mean bond length averages each kind of bond's median. The formation energy is from the elements' crystals and molecules, whose runs had their own cutoff and k-meshes, with no correction. The electrons' responses are plain r²SCAN's. The spectrum is of independent electrons on a finer mesh, with the empty bands raised by HSE06's shift. Tauc's line is fitted where α is 30,000 to 200,000 per cm, and no gap is given where it ends well below the cells' lowest transitions. The index is at 633 nm, from ε∞ in a finite field, with that spectrum's dispersion.", "check_against_measurements": {"summary": "Against measurements on dense films and bulk glasses of oxides and oxynitrides, this method's mean error, and its root-mean-square error in a change, were: density 1% low and 5% (45 cases); Young's modulus 18% low and 21% (29 cases); index 1% high and 3% (34 cases); dielectric constant κ 3% low and 37% (76 cases); Tauc gap 13% low and 23% (31 cases, and 1 with no value). Over amorphous materials of all sorts, they were 1% high and 2% for 50 bond lengths, and 1% high and 13% for 53 coordination numbers. No formation energy or thermal conductivity was compared.", "properties": {"density": {"bar": "met", "least_change_taken_as_resolved": "12%"}, "Young's modulus": {"bar": "missed, with an error in a change of 21% (23% among films), against a bar of 11% and 64% for predicting no change", "least_change_taken_as_resolved": "26%"}, "refractive index": {"bar": "missed, with an error in a change of 4.1% among films, against a bar of 3.5% and 19% for predicting no change", "least_change_taken_as_resolved": "7%"}, "dielectric constant κ": {"bar": "missed, with an error in a change of 37% (45% among films), against a bar of 15% and 90% for predicting no change", "least_change_taken_as_resolved": "57%"}, "Tauc gap": {"bar": "missed, with an error in a change of 23%, against a bar of 9% and 39% for predicting no change", "least_change_taken_as_resolved": "26%"}, "mean bond length": {"bar": "missed, with an error in a change of 2.7% among films, against a bar of 2% and 22% for predicting no change", "least_change_taken_as_resolved": "4%"}, "mean coordination number": {"bar": "missed, with an error in a change of 13% (15% among films), against a bar of 10% and 69% for predicting no change", "least_change_taken_as_resolved": "17%"}}}, "atoms_in_the_cell": {"Al": 24, "La": 16, "O": 60}, "density_g_per_cm3": 4.813, "youngs_modulus_gpa": 104.766, "mean_coordination": 5.7, "mean_bond_length_angstrom": 2.183, "formation_energy_ev_per_atom": -3.461, "bulk_modulus_gpa": 99.698, "shear_modulus_gpa": 39.538, "failures": [], "structure_from_the_learned_potential": {"cubic_cell_side_angstrom": 10.984, "positions_angstrom": {"Al": [[5.119, 9.925, 10.316], [8.314, 8.648, 4.6], [5.448, 1.908, 0.487], [2.244, 3.384, 5.962], [2.4, 9.067, 1.568], [7.398, 8.169, 9.975], [10.636, 0.91, 8.03], [3.675, 3.428, 8.857], [1.924, 8.406, 4.98], [5.377, 7.315, 4.656], [1.375, 0.033, 5.655], [8.486, 2.189, 1.785], [10.96, 4.29, 1.294], [5.427, 1.277, 8.407], [5.306, 5.294, 1.691], [6.746, 1.869, 4.275], [4.496, 1.85, 5.997], [4.9, 4.5, 4.543], [2.194, 8.028, 9.989], [4.757, 6.523, 9.832], [10.819, 5.491, 5.556], [3.126, 3.279, 0.763], [4.88, 7.885, 1.475], [8.12, 2.549, 7.322]], "La": [[10.663, 10.086, 3.092], [8.546, 0.169, 10.259], [10.807, 8.332, 7.576], [0.168, 4.321, 8.741], [10.409, 7.264, 0.008], [8.315, 5.758, 3.006], [1.959, 0.393, 10.267], [9.948, 2.555, 4.583], [2.066, 6.103, 2.956], [7.542, 6.344, 7.138], [6.903, 4.218, 10.099], [7.611, 10.433, 6.7], [4.152, 9.382, 7.117], [3.105, 6.213, 7.095], [7.023, 9.906, 2.265], [3.451, 0.426, 3.186]], "O": [[10.405, 5.851, 7.203], [2.516, 2.96, 10.113], [10.696, 5.823, 2.15], [7.783, 4.137, 7.906], [1.186, 0.504, 7.333], [2.871, 10.138, 5.157], [4.87, 3.794, 0.755], [6.543, 8.688, 4.57], [7.78, 2.798, 3.262], [8.515, 8.994, 0.204], [4.435, 5.014, 9.008], [0.912, 9.25, 9.65], [4.512, 2.587, 7.536], [5.915, 0.167, 0.381], [8.903, 8.069, 3.081], [10.001, 3.04, 2.019], [5.199, 2.408, 9.774], [6.627, 9.553, 9.053], [1.597, 8.532, 3.15], [0.404, 9.484, 5.365], [8.699, 8.15, 6.208], [0.724, 3.937, 5.335], [5.387, 2.826, 4.838], [1.731, 4.041, 1.518], [0.985, 6.692, 5.023], [10.231, 4.782, 10.741], [3.723, 7.684, 9.054], [6.484, 6.632, 9.519], [5.37, 0.449, 6.591], [3.445, 4.552, 5.473], [5.935, 8.551, 0.269], [7.315, 2.34, 0.489], [6.189, 5.649, 4.891], [10.73, 1.255, 9.75], [1.611, 10.664, 1.579], [5.367, 7.43, 6.638], [3.357, 9.405, 10.869], [2.858, 1.812, 5.406], [4.346, 6.424, 0.593], [9.504, 10.542, 7.982], [8.611, 10.386, 4.461], [9.89, 2.352, 7.295], [1.154, 6.635, 9.26], [9.31, 4.919, 4.869], [3.569, 7.398, 4.706], [0.605, 0.912, 4.301], [5.712, 6.996, 2.722], [4.223, 4.814, 2.985], [7.023, 5.212, 1.216], [2.246, 3.859, 7.676], [4.068, 9.197, 2.31], [1.765, 7.608, 0.745], [2.14, 8.272, 6.865], [8.871, 7.477, 9.09], [5.867, 0.604, 3.446], [3.737, 1.647, 1.205], [7.779, 1.83, 5.736], [7.257, 1.379, 8.371], [4.337, 10.959, 9.028], [8.849, 0.46, 1.728]]}}, "structure_relaxed_by_dft": {"cubic_cell_side_angstrom": 10.974, "positions_angstrom": {"Al": [[5.105, 9.911, 10.302], [8.336, 8.658, 4.591], [5.443, 1.902, 0.486], [2.212, 3.379, 5.965], [2.404, 9.064, 1.55], [7.386, 8.156, 9.949], [10.62, 0.903, 8.021], [3.66, 3.421, 8.853], [1.952, 8.42, 4.979], [5.389, 7.302, 4.666], [1.414, 0.084, 5.666], [8.481, 2.188, 1.781], [10.941, 4.282, 1.298], [5.412, 1.275, 8.394], [5.305, 5.281, 1.693], [6.729, 1.866, 4.27], [4.467, 1.841, 5.993], [4.877, 4.482, 4.533], [2.182, 8.006, 9.977], [4.756, 6.516, 9.816], [10.801, 5.512, 5.545], [3.117, 3.278, 0.769], [4.895, 7.867, 1.47], [8.119, 2.533, 7.324]], "La": [[10.679, 10.092, 3.112], [8.516, 0.171, 10.249], [10.82, 8.349, 7.561], [0.131, 4.32, 8.717], [10.385, 7.239, 0.004], [8.285, 5.787, 3.009], [1.941, 0.391, 10.244], [9.914, 2.573, 4.582], [2.055, 6.115, 2.953], [7.595, 6.325, 7.134], [6.873, 4.209, 10.084], [7.591, 10.402, 6.694], [4.184, 9.359, 7.117], [3.1, 6.199, 7.085], [7.036, 9.876, 2.258], [3.479, 0.411, 3.173]], "O": [[10.38, 5.876, 7.19], [2.506, 2.948, 10.108], [10.668, 5.818, 2.148], [7.847, 4.125, 7.932], [1.199, 0.493, 7.367], [2.892, 10.14, 5.156], [4.872, 3.778, 0.763], [6.566, 8.668, 4.56], [7.759, 2.796, 3.253], [8.506, 8.974, 0.195], [4.425, 5.005, 9.0], [0.886, 9.225, 9.655], [4.497, 2.591, 7.524], [5.912, 0.162, 0.372], [8.922, 8.097, 3.063], [10.0, 3.025, 2.038], [5.18, 2.398, 9.764], [6.605, 9.536, 9.017], [1.618, 8.544, 3.15], [0.44, 9.504, 5.372], [8.718, 8.147, 6.194], [0.7, 3.953, 5.341], [5.339, 2.797, 4.804], [1.726, 4.052, 1.518], [0.993, 6.705, 5.024], [10.197, 4.762, 10.73], [3.719, 7.681, 9.049], [6.483, 6.616, 9.5], [5.362, 0.452, 6.585], [3.418, 4.532, 5.46], [5.935, 8.538, 0.252], [7.319, 2.322, 0.473], [6.168, 5.621, 4.894], [10.691, 1.264, 9.741], [1.602, 10.656, 1.565], [5.389, 7.428, 6.635], [3.343, 9.395, 10.855], [2.811, 1.789, 5.437], [4.359, 6.411, 0.589], [9.484, 10.53, 7.964], [8.613, 10.399, 4.473], [9.888, 2.334, 7.259], [1.159, 6.617, 9.244], [9.274, 4.962, 4.878], [3.579, 7.389, 4.704], [0.581, 0.939, 4.324], [5.728, 6.981, 2.723], [4.207, 4.81, 2.975], [7.025, 5.198, 1.216], [2.225, 3.857, 7.678], [4.076, 9.177, 2.294], [1.766, 7.589, 0.753], [2.165, 8.267, 6.858], [8.86, 7.467, 9.067], [5.876, 0.586, 3.436], [3.731, 1.64, 1.199], [7.751, 1.844, 5.735], [7.24, 1.38, 8.367], [4.324, 10.945, 9.017], [8.84, 0.452, 1.732]]}}, "run_times": ["melt and quench on the learned potential PET-MAD-S 1.6 (with VASP's single points, to correct its pressure), 6 runs (100 atoms): 3,745 to 7,754 s each on 4 vCPUs (AMD EPYC, Intel Xeon).", "r²SCAN+rVV10 relaxation in VASP, 6 runs (100 atoms): 420 to 1,288 s each on 16 vCPUs (AMD EPYC, Intel Xeon).", "r²SCAN response to a field in VASP, 4 runs (100 atoms): 1,609 to 2,269 s each on 16 vCPUs (AMD EPYC).", "r²SCAN+rVV10 force constants in VASP, 4 runs (100 atoms): 622 to 1,197 s each on 16 vCPUs (AMD EPYC, Intel Xeon).", "r²SCAN+rVV10 elastic constants in VASP, 6 runs (100 atoms): 1,214 to 2,433 s each on 16 vCPUs (AMD EPYC, Intel Xeon).", "HSE06 levels in VASP, 4 runs (100 atoms): 202 to 430 s each on 16 vCPUs (AMD EPYC, Intel Xeon).", "r²SCAN optical spectrum in VASP, 4 runs (100 atoms): 688 to 1,226 s each on 16 vCPUs (AMD EPYC)."]}